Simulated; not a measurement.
{"formula": "K4Np3MoO12", "space_group": "C2/m", "property": "orbital make-up of the electronic states", "method": {"name": "r²SCAN+U (U = 1 eV on Np and 2.7 eV on Mo), with Löwdin's projections of the states", "program": "dft", "known_error": "We haven't tested it with a U on an f shell, and without a U another choice of orbitals often changes a share by 10 to 60% of itself, and typically moves a centre by 0.1 eV, or by 0.3 for an early metal's d and 0.7 for a metal's p."}, "notes": ["The DFT code projects the states on free atoms' orbitals, made orthogonal by Löwdin's method, and our own script averages over energy, so counts and shares are approximate.", "A shell's centre is the mean energy of the middle 80% of its filled states, over all its element's atoms, and its marks are the means around their 10% and 90% points. Its count includes its share of the bonds, so a formally empty shell has one too.", "What a shell has below the lowest energy that is counted, as in the 2s bands of N, O and F, is left out, so its count can be short.", "Energies are from the valence-band top, and states are counted down to −12 eV, or −17 for K 3p. A shell may have gaps between its marks, so its centre is a mean and needn't be a level. Weight in a distant band can pull a mark far out, and the centre too.", "The U lowers the filled states of the shell that it acts on and raises the empty ones, so these figures depend on its size.", "In reality the 5f states of Np are much changed by spin–orbit coupling and by correlation, which are left out, so their figures are only a rough guide.", "The shares of the highest filled and the lowest empty state are means over any states that are degenerate with them. Those within 0.3 eV can differ, since a flatter band nearby can outweigh that state.", "The rest of the states lies in shells that aren't named, such as most elements' outer s, or in no orbital, as between the atoms. Most metals' empty p shells aren't projected on, so their neighbours' counts and shares take in part of that weight.", "The d shell of Np is wide enough to take in part of the neighbours' states, so its weight in the filled states can be too high.", "The remaining notes are on the crystal's structure and ground state.", "The ground state's moments on neptunium are the spins alone, without the orbital moments that spin–orbit coupling brings. The real moments on neptunium, and their order, may be quite different, or they may vanish.", "The gap in r²SCAN+U may be too narrow, but a U on Mo or W can also open a gap in a crystal that is really a metal.", "r²SCAN+U can choose the wrong magnetic order, or give one to a crystal that really has none.", "With a U, an order of the d orbitals can distort a crystal far more than it really does."], "caution": "The crystal's structure or ground state is in some doubt; see the notes after the results.", "values": {"filled_shells": {"K 3p": {"electrons_per_atom": 6.0, "centre_eV": -12.76, "lower_mark_eV": -12.8, "upper_mark_eV": -12.7}, "Np 6d": {"electrons_per_atom": 1.6, "centre_eV": -4.2, "lower_mark_eV": -5.2, "upper_mark_eV": -2.7}, "Np 5f": {"electrons_per_atom": 3.6, "centre_eV": -2.33, "lower_mark_eV": -3.9, "upper_mark_eV": -0.6}, "Mo 4d": {"electrons_per_atom": 4.0, "centre_eV": -2.59, "lower_mark_eV": -4.8, "upper_mark_eV": -0.2}, "O 2p": {"electrons_per_atom": 4.7, "centre_eV": -3.15, "lower_mark_eV": -4.8, "upper_mark_eV": -1.7}}, "shares_within_0.3_eV_of_the_valence_band_top_percent": {"Mo 4d": 38, "O 2p": 36, "Np 5f": 21, "Np 6d": 3, "the rest": 3}, "shares_within_0.3_eV_of_the_conduction_band_bottom_percent": {"Np 5f": 87, "O 2p": 8, "Mo 4d": 1, "Np 6d": 1, "the rest": 3}, "shares_of_the_highest_filled_state_percent": {"O 2p": 44, "Mo 4d": 39, "Np 5f": 11, "Np 6d": 2, "the rest": 4}, "shares_of_the_lowest_empty_state_percent": {"Np 5f": 96, "O 2p": 3, "the rest": 2}, "other_spins_edge_below_the_valence_band_top_eV": 1.38, "other_spins_edge_above_the_conduction_band_bottom_eV": 0.12, "top_and_bottom_have_opposite_spins": false}, "structure": {"cell": {"a": 11.863, "b": 8.43, "c": 8.394, "beta": 134.79}, "sites": [["K", "4e", 0.25, 0.25, 0], ["K", "4f", 0.25, 0.25, 0.5], ["Np", "2a", 0, 0, 0], ["Np", "2b", 0, 0.5, 0], ["Np", "2c", 0, 0, 0.5], ["Mo", "2d", 0, 0.5, 0.5], ["O", "4g", 0, 0.2396, 0], ["O", "4h", 0, 0.243, 0.5], ["O", "4i", 0.0065, 0, 0.7552], ["O", "4i", 0.2418, 0, 0.7335], ["O", "4i", 0.2437, 0, 0.2476], ["O", "4i", 0.4969, 0, 0.2382]], "relaxed_in": "r²SCAN+U (U = 1 eV on Np and 2.7 eV on Mo)", "starting_structure": "a calculated one from the Alexandria database"}, "ground_state": {"method": "r²SCAN+U", "program": "dft", "energy_above_hull_meV_per_atom": 123, "magnetic_order": "ferrimagnetic"}, "notes_on_the_results": {"notes": ["The highest energy at which K 3p holds most of the states is −12.61 eV, and the next band begins 6.80 eV above that.", "The remaining notes are on the crystal's structure and ground state.", "The crystal's relaxation began in space group Im-3m with 20 atoms in the primitive cell, and didn't keep that symmetry.", "The electrons with a U may settle in several states, and this is the lowest that a search found in this cell."]}, "run_times": {"this_property": ["r²SCAN+U single point with density of states (20 atoms, 5×5×5 k-mesh, 10×10×10 k-mesh for the density of states, spin-polarised): 6.0 min on 16 vCPUs (Intel Xeon)."]}}